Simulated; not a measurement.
{"material": "Si₀.₉₆₈₇₅Ge₀.₀₃₁₂₅/Si₀.₈₄₃₇₅Ge₀.₁₅₆₂₅ on Si(001)", "family": "junctions of silicon, germanium and tin", "design": {"substrate": "Si", "face": "001", "first": "Si0.96875Ge0.03125", "second": "Si0.84375Ge0.15625"}, "junction": "Si₀.₉₆₈₇₅Ge₀.₀₃₁₂₅/Si₀.₈₄₃₇₅Ge₀.₁₅₆₂₅ on Si(001)", "substrate": "Si", "face": "001", "method": "VASP. Each layer is strained to the substrate's lattice and relaxed in r²SCAN+rVV10. Its band edges are HSE06's, plus the shift that spin–orbit coupling gives the valence edge in r²SCAN. A superlattice of the two, relaxed in r²SCAN, lines them up. An alloy's conduction edge is the centre of its lowest unfolded valley. Its valence edge comes from the centre of its cell's three top levels, split again by the standard three-band formula, with its parents' calculated splitting under this strain and the cell's own strength of spin–orbit coupling.", "check_against_measurements": {"summary": "Against 19 measured junctions on (001), the barrier for holes missed by 0.10 eV on average, which passed narrowly. Most were measured by only one laboratory each, 17 have pure silicon as one side, and only three differ in tin, by up to 10%. The four barriers for electrons all join silicon to alloys with at most 35% germanium, so those in germanium-rich or tin alloys are unchecked, as are junctions of germanium with its tin alloys, the (110) face and the gaps.", "properties": {"barrier for holes": {"bar": "met", "least_change_taken_as_resolved": "0.2 eV"}, "barrier for electrons": {"bar": "missed, with only four measured junctions against the six needed, though those were 0.05 eV off on average", "least_change_taken_as_resolved": "0.2 eV"}}}, "limits": "The atoms are at rest and the interfaces abrupt. Each layer is taken as coherent and uniform, whether or not it could be grown so. This method's gaps are mostly too small, by up to about 0.3 eV in cubic III–V compounds, 0.5 in cubic II–VI ones and 0.9 in ZnO, so it can close a narrow gap that is really open. Against the centre of the top levels in cells of 256 atoms, in r²SCAN without spin–orbit coupling, an alloy's valence edge was mostly within 0.04 eV, but up to 0.12 too low in alloys of very unlike anions, whose highest, partly localised level lay up to 0.18 above it. The small cell also mixes the valleys, so the conduction edge can lie 0.3 eV above the cell's lowest level, and is then uncertain by about 0.1.", "definition": "A barrier is the step in energy that a carrier meets in passing from the first layer into the second, as the mean of the superlattice's two interfaces. For electrons it is the second layer's conduction edge less the first's, and for holes the first layer's valence edge less the second's.", "barriers_eV": {"HSE06": {"electrons": 0.034, "holes": -0.119}, "HSE06 with spin–orbit coupling": {"electrons": 0.034, "holes": -0.13}}, "alignment_as_calculated": "of type II, with electrons in the first layer and holes in the second, whose edges lie 0.97 eV apart, though its smaller barrier is near enough to zero for the method's error to change the type", "first_layer": {"material": "Si0.96875Ge0.03125", "cell": "one special quasirandom structure of 32 atoms", "unstrained_a_by_Vegards_law_A": 5.439, "mean_strain_in_plane_percent": -0.13, "strain_along_growth_axis_percent": 0.04, "mean_tensile_stress_in_plane_GPa": -0.2, "mean_bond_lengths_A": {"Si–Ge": 2.384, "Si–Si": 2.351}, "band_gap_eV": {"HSE06": 1.116, "HSE06 with spin–orbit coupling": 1.097}, "HSE06_valleys_above_conduction_edge_eV": {"Δ": [0.0, 0.0, 0.01], "X": [0.12, 0.12, 0.14], "L": [1.07, 1.07, 1.07, 1.07], "Γ": [2.16]}, "splitting_of_top_two_valence_bands_from_its_parents_under_this_strain_eV": 0.011, "small_cells_own_highest_level_above_the_valence_edge_eV": -0.001, "structure_before_relaxing": {"cell_A": [[7.682, 0.0, 0.0], [0.0, 7.682, 0.0], [0.0, 0.0, 10.891]], "symbols": ["Si", "Si", "Si", "Si", "Si", "Si", "Si", "Si", "Si", "Si", "Si", "Si", "Si", "Si", "Si", "Si", "Si", "Si", "Si", "Si", "Si", "Si", "Si", "Si", "Si", "Si", "Si", "Si", "Si", "Ge", "Si", "Si"], "positions_A": [[0.0, 0.0, 0.681], [1.92, 0.0, 2.042], [1.92, 1.92, 3.403], [0.0, 1.92, 4.765], [0.0, 0.0, 6.126], [1.92, 0.0, 7.488], [1.92, 1.92, 8.849], [0.0, 1.92, 10.21], [0.0, 3.841, 0.681], [1.92, 3.841, 2.042], [1.92, 5.762, 3.403], [0.0, 5.762, 4.765], [0.0, 3.841, 6.126], [1.92, 3.841, 7.488], [1.92, 5.762, 8.849], [0.0, 5.762, 10.21], [3.841, 0.0, 0.681], [5.762, 0.0, 2.042], [5.762, 1.92, 3.403], [3.841, 1.92, 4.765], [3.841, 0.0, 6.126], [5.762, 0.0, 7.488], [5.762, 1.92, 8.849], [3.841, 1.92, 10.21], [3.841, 3.841, 0.681], [5.762, 3.841, 2.042], [5.762, 5.762, 3.403], [3.841, 5.762, 4.765], [3.841, 3.841, 6.126], [5.762, 3.841, 7.488], [5.762, 5.762, 8.849], [3.841, 5.762, 10.21]]}, "structure_after_relaxing": {"cell_A": [[7.682, 0.0, 0.0], [0.0, 7.682, 0.0], [0.0, 0.0, 10.882]], "symbols": ["Si", "Si", "Si", "Si", "Si", "Si", "Si", "Si", "Si", "Si", "Si", "Si", "Si", "Si", "Si", "Si", "Si", "Si", "Si", "Si", "Si", "Si", "Si", "Si", "Si", "Si", "Si", "Si", "Si", "Ge", "Si", "Si"], "positions_A": [[0.003, 0.0, 0.685], [1.92, 0.0, 2.04], [1.92, 1.917, 3.396], [0.004, 1.917, 4.756], [0.001, -0.0, 6.122], [1.92, 0.0, 7.482], [1.92, 1.92, 8.841], [0.004, 1.917, 10.207], [-0.0, 3.841, 0.68], [1.92, 3.841, 2.04], [1.92, 5.765, 3.396], [0.004, 5.765, 4.756], [0.024, 3.841, 6.102], [1.92, 3.841, 7.481], [1.92, 5.762, 8.841], [0.004, 5.765, 10.207], [3.838, 0.0, 0.685], [5.762, 0.0, 2.041], [5.762, 1.921, 3.401], [3.837, 1.917, 4.756], [3.84, -0.0, 6.122], [5.762, -0.0, 7.483], [5.762, 1.897, 8.862], [3.837, 1.917, 10.207], [3.841, 3.841, 0.68], [5.762, 3.841, 2.04], [5.762, 5.761, 3.401], [3.837, 5.765, 4.756], [3.817, 3.841, 6.102], [5.762, 3.841, 7.482], [5.762, 5.785, 8.862], [3.837, 5.765, 10.207]]}}, "second_layer": {"material": "Si0.84375Ge0.15625", "cell": "one special quasirandom structure of 32 atoms", "unstrained_a_by_Vegards_law_A": 5.466, "mean_strain_in_plane_percent": -0.62, "strain_along_growth_axis_percent": 0.35, "mean_tensile_stress_in_plane_GPa": -0.9, "mean_bond_lengths_A": {"Ge–Ge": 2.426, "Si–Ge": 2.383, "Si–Si": 2.349}, "band_gap_eV": {"HSE06": 1.032, "HSE06 with spin–orbit coupling": 1.001}, "HSE06_valleys_above_conduction_edge_eV": {"Δ": [0.0, 0.0, 0.09], "X": [0.11, 0.08, 0.19], "L": [0.95, 0.95, 0.95, 0.96], "Γ": [2.14]}, "splitting_of_top_two_valence_bands_from_its_parents_under_this_strain_eV": 0.038, "small_cells_own_highest_level_above_the_valence_edge_eV": -0.001, "structure_before_relaxing": {"cell_A": [[7.682, 0.0, 0.0], [0.0, 7.682, 0.0], [0.0, 0.0, 10.996]], "symbols": ["Si", "Si", "Si", "Si", "Si", "Si", "Si", "Si", "Si", "Si", "Si", "Ge", "Si", "Si", "Si", "Ge", "Ge", "Si", "Si", "Si", "Si", "Si", "Si", "Si", "Si", "Ge", "Si", "Si", "Si", "Si", "Si", "Ge"], "positions_A": [[0.0, 0.0, 0.687], [1.92, 0.0, 2.062], [1.92, 1.92, 3.436], [0.0, 1.92, 4.811], [0.0, 0.0, 6.185], [1.92, 0.0, 7.56], [1.92, 1.92, 8.934], [0.0, 1.92, 10.309], [0.0, 3.841, 0.687], [1.92, 3.841, 2.062], [1.92, 5.762, 3.436], [0.0, 5.762, 4.811], [0.0, 3.841, 6.185], [1.92, 3.841, 7.56], [1.92, 5.762, 8.934], [0.0, 5.762, 10.309], [3.841, 0.0, 0.687], [5.762, 0.0, 2.062], [5.762, 1.92, 3.436], [3.841, 1.92, 4.811], [3.841, 0.0, 6.185], [5.762, 0.0, 7.56], [5.762, 1.92, 8.934], [3.841, 1.92, 10.309], [3.841, 3.841, 0.687], [5.762, 3.841, 2.062], [5.762, 5.762, 3.436], [3.841, 5.762, 4.811], [3.841, 3.841, 6.185], [5.762, 3.841, 7.56], [5.762, 5.762, 8.934], [3.841, 5.762, 10.309]]}, "structure_after_relaxing": {"cell_A": [[7.682, 0.0, 0.0], [0.0, 7.682, 0.0], [0.0, 0.0, 10.97]], "symbols": ["Si", "Si", "Si", "Si", "Si", "Si", "Si", "Si", "Si", "Si", "Si", "Ge", "Si", "Si", "Si", "Ge", "Ge", "Si", "Si", "Si", "Si", "Si", "Si", "Si", "Si", "Ge", "Si", "Si", "Si", "Si", "Si", "Ge"], "positions_A": [[0.001, 0.024, 0.706], [1.9, 0.01, 2.082], [1.917, 1.923, 3.443], [0.004, 1.92, 4.811], [0.003, 0.027, 6.191], [1.924, 0.011, 7.537], [1.92, 1.921, 8.91], [0.004, 1.917, 10.282], [0.024, 3.817, 0.685], [1.923, 3.829, 2.06], [1.94, 5.758, 3.412], [0.003, 5.761, 4.809], [-0.0, 3.814, 6.185], [1.92, 3.83, 7.531], [1.916, 5.762, 8.864], [0.004, 5.765, 10.28], [3.841, 0.029, 0.702], [5.783, 0.011, 2.083], [5.765, 1.901, 3.464], [3.837, 1.917, 4.804], [3.837, 0.004, 6.17], [5.758, 0.011, 7.538], [5.762, 1.925, 8.916], [3.837, 1.94, 10.26], [3.817, 3.813, 0.679], [5.758, 3.831, 2.061], [5.741, 5.782, 3.433], [3.837, 5.765, 4.802], [3.841, 3.837, 6.164], [5.761, 3.83, 7.532], [5.766, 5.758, 8.869], [3.838, 5.74, 10.258]]}}, "superlattice_before_relaxing": {"cell_A": [[7.682, 0.0, 0.0], [0.0, 7.682, 0.0], [0.0, 0.0, 32.779]], "symbols": ["Si", "Si", "Si", "Si", "Si", "Si", "Si", "Si", "Si", "Si", "Si", "Si", "Si", "Si", "Si", "Si", "Si", "Si", "Si", "Si", "Si", "Si", "Si", "Si", "Si", "Si", "Si", "Si", "Si", "Ge", "Si", "Si", "Si", "Si", "Si", "Si", "Si", "Si", "Si", "Si", "Si", "Si", "Si", "Si", "Si", "Si", "Si", "Si", "Si", "Si", "Si", "Si", "Si", "Si", "Si", "Si", "Si", "Si", "Si", "Ge", "Si", "Si", "Si", "Ge", "Ge", "Si", "Si", "Si", "Si", "Si", "Si", "Si", "Si", "Ge", "Si", "Si", "Si", "Si", "Si", "Ge", "Si", "Si", "Si", "Si", "Si", "Si", "Si", "Ge", "Ge", "Si", "Si", "Si", "Si", "Ge", "Si", "Si"], "positions_A": [[0.003, 0.0, 0.685], [1.92, 0.0, 2.04], [1.92, 1.917, 3.396], [0.004, 1.917, 4.756], [0.001, 0.0, 6.122], [1.92, 0.0, 7.482], [1.92, 1.92, 8.841], [0.004, 1.917, 10.207], [7.682, 3.841, 0.68], [1.92, 3.841, 2.04], [1.92, 5.765, 3.396], [0.004, 5.765, 4.756], [0.024, 3.841, 6.102], [1.92, 3.841, 7.481], [1.92, 5.762, 8.841], [0.004, 5.765, 10.207], [3.838, 0.0, 0.685], [5.762, 0.0, 2.041], [5.762, 1.921, 3.401], [3.837, 1.917, 4.756], [3.84, 0.0, 6.122], [5.762, 7.682, 7.483], [5.762, 1.897, 8.862], [3.837, 1.917, 10.207], [3.841, 3.841, 0.68], [5.762, 3.841, 2.04], [5.762, 5.761, 3.401], [3.837, 5.765, 4.756], [3.817, 3.841, 6.102], [5.762, 3.841, 7.482], [5.762, 5.785, 8.862], [3.837, 5.765, 10.207], [0.003, 0.0, 11.568], [1.92, 0.0, 12.923], [1.92, 1.917, 14.278], [0.004, 1.917, 15.639], [7.682, 3.841, 11.562], [1.92, 3.841, 12.922], [1.92, 5.765, 14.278], [0.004, 5.765, 15.639], [3.838, 0.0, 11.568], [5.762, 0.0, 12.923], [5.762, 1.921, 14.283], [3.837, 1.917, 15.639], [3.841, 3.841, 11.562], [5.762, 3.841, 12.923], [5.762, 5.761, 14.283], [3.837, 5.765, 15.639], [0.001, 0.024, 17.03], [1.9, 0.01, 18.405], [1.917, 1.923, 19.767], [0.004, 1.92, 21.134], [0.003, 0.027, 22.515], [1.924, 0.011, 23.861], [1.92, 1.921, 25.234], [0.004, 1.917, 26.606], [0.024, 3.817, 17.008], [1.923, 3.829, 18.383], [1.94, 5.758, 19.735], [0.003, 5.761, 21.133], [7.682, 3.814, 22.509], [1.92, 3.83, 23.855], [1.916, 5.762, 25.187], [0.004, 5.765, 26.604], [3.841, 0.029, 17.026], [5.783, 0.011, 18.407], [5.765, 1.901, 19.787], [3.837, 1.917, 21.128], [3.837, 0.004, 22.493], [5.758, 0.011, 23.861], [5.762, 1.925, 25.239], [3.837, 1.94, 26.584], [3.817, 3.813, 17.003], [5.758, 3.831, 18.384], [5.741, 5.782, 19.756], [3.837, 5.765, 21.126], [3.841, 3.837, 22.488], [5.761, 3.83, 23.855], [5.766, 5.758, 25.192], [3.838, 5.74, 26.581], [0.001, 0.024, 28.0], [1.9, 0.01, 29.376], [1.917, 1.923, 30.737], [0.004, 1.92, 32.104], [0.024, 3.817, 27.978], [1.923, 3.829, 29.354], [1.94, 5.758, 30.706], [0.003, 5.761, 32.103], [3.841, 0.029, 27.996], [5.783, 0.011, 29.377], [5.765, 1.901, 30.758], [3.837, 1.917, 32.098], [3.817, 3.813, 27.973], [5.758, 3.831, 29.354], [5.741, 5.782, 30.727], [3.837, 5.765, 32.096]]}, "superlattice_after_relaxing": {"cell_A": [[7.682, 0.0, 0.0], [0.0, 7.682, 0.0], [0.0, 0.0, 32.779]], "symbols": ["Si", "Si", "Si", "Si", "Si", "Si", "Si", "Si", "Si", "Si", "Si", "Si", "Si", "Si", "Si", "Si", "Si", "Si", "Si", "Si", "Si", "Si", "Si", "Si", "Si", "Si", "Si", "Si", "Si", "Ge", "Si", "Si", "Si", "Si", "Si", "Si", "Si", "Si", "Si", "Si", "Si", "Si", "Si", "Si", "Si", "Si", "Si", "Si", "Si", "Si", "Si", "Si", "Si", "Si", "Si", "Si", "Si", "Si", "Si", "Ge", "Si", "Si", "Si", "Ge", "Ge", "Si", "Si", "Si", "Si", "Si", "Si", "Si", "Si", "Ge", "Si", "Si", "Si", "Si", "Si", "Ge", "Si", "Si", "Si", "Si", "Si", "Si", "Si", "Ge", "Ge", "Si", "Si", "Si", "Si", "Ge", "Si", "Si"], "positions_A": [[0.004, 0.021, 0.701], [1.926, 0.002, 2.043], [1.925, 1.916, 3.401], [0.004, 1.916, 4.757], [0.001, -0.001, 6.124], [1.92, -0.0, 7.485], [1.921, 1.919, 8.844], [0.004, 1.915, 10.21], [7.682, 3.819, 0.705], [1.928, 3.838, 2.046], [1.922, 5.765, 3.397], [0.004, 5.765, 4.757], [0.024, 3.841, 6.103], [1.92, 3.841, 7.484], [1.921, 5.762, 8.845], [0.004, 5.766, 10.21], [3.838, -0.002, 0.677], [5.756, 0.002, 2.044], [5.757, 1.92, 3.407], [3.838, 1.916, 4.764], [3.84, -0.001, 6.127], [5.762, 7.682, 7.486], [5.761, 1.896, 8.865], [3.837, 1.916, 10.212], [3.841, 3.842, 0.673], [5.754, 3.838, 2.047], [5.76, 5.762, 3.402], [3.838, 5.765, 4.759], [3.817, 3.842, 6.106], [5.762, 3.841, 7.485], [5.761, 5.786, 8.866], [3.837, 5.766, 10.213], [0.003, -0.0, 11.572], [1.919, -0.001, 12.93], [1.914, 1.921, 14.279], [0.003, 1.918, 15.654], [7.682, 3.841, 11.561], [1.916, 3.843, 12.923], [1.916, 5.761, 14.285], [0.004, 5.764, 15.654], [3.838, 0.0, 11.575], [5.763, -0.001, 12.931], [5.768, 1.925, 14.285], [3.837, 1.941, 15.622], [3.841, 3.841, 11.568], [5.766, 3.843, 12.924], [5.766, 5.758, 14.291], [3.837, 5.743, 15.632], [0.001, 0.0, 17.024], [1.9, 0.003, 18.403], [1.918, 1.924, 19.758], [0.004, 1.92, 21.128], [0.003, 0.029, 22.512], [1.924, 0.012, 23.856], [1.92, 1.921, 25.23], [0.003, 1.917, 26.601], [0.024, 3.841, 17.003], [1.924, 3.837, 18.38], [1.941, 5.757, 19.739], [0.003, 5.762, 21.134], [7.682, 3.812, 22.505], [1.92, 3.83, 23.851], [1.916, 5.762, 25.182], [0.003, 5.765, 26.599], [3.841, 0.006, 17.016], [5.783, 0.004, 18.404], [5.764, 1.901, 19.779], [3.837, 1.917, 21.122], [3.838, 0.006, 22.49], [5.758, 0.012, 23.857], [5.762, 1.924, 25.235], [3.837, 1.941, 26.579], [3.817, 3.836, 16.993], [5.758, 3.838, 18.38], [5.741, 5.781, 19.76], [3.837, 5.765, 21.128], [3.841, 3.836, 22.484], [5.761, 3.83, 23.851], [5.766, 5.759, 25.187], [3.838, 5.74, 26.576], [0.001, 0.025, 27.996], [1.899, 0.012, 29.373], [1.917, 1.924, 30.738], [0.004, 1.922, 32.109], [0.024, 3.816, 27.974], [1.923, 3.828, 29.35], [1.941, 5.757, 30.698], [0.003, 5.759, 32.096], [3.841, 0.03, 27.993], [5.783, 0.013, 29.374], [5.766, 1.902, 30.758], [3.838, 1.917, 32.098], [3.817, 3.813, 27.969], [5.759, 3.829, 29.35], [5.741, 5.781, 30.719], [3.837, 5.765, 32.086]]}, "run_times": ["r²SCAN+rVV10 relaxation of a strained layer in VASP, 2 runs (32 atoms): 696 to 702 s each on 16 vCPUs (AMD EPYC, Intel Xeon).", "r²SCAN and HSE06 levels of a strained layer in VASP, 2 runs (32 atoms): 730 to 755 s each on 16 vCPUs (AMD EPYC).", "r²SCAN levels of a strained layer, without and with spin–orbit coupling, in VASP, 2 runs (32 atoms): 309 to 376 s each on 16 vCPUs (AMD EPYC, Intel Xeon).", "r²SCAN relaxation of the superlattice in VASP (96 atoms): 587 s on 60 vCPUs (AMD EPYC)."]}